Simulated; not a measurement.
{"formula": "AgF", "space_group": "Pmmn", "property": "optical response and colour of a metal", "method": {"name": "r²SCAN", "program": "dft", "known_error": "In our tests on 21 metals, its reflectance near 633 nm missed the measured one by 4 percentage points in the median, but by 19 to 28 in copper, TiN and AuAl₂, and in an earlier test by 38 in VN."}, "notes": ["The spectrum is that of independent particles, without local fields or spin–orbit coupling. The free electrons' damping isn't calculated, but taken as 0.1 eV. The transitions between bands are smeared by 0.1 eV, and their lifetimes, which would smooth peaks and dips, are left out.", "A reflectance is a flat surface's at normal incidence, and the colour is that of its mirror reflection in daylight. They and ε are means over polarisations. The film is free-standing and has that mean ε, and the sunlight is AM1.5G. The sphere is far smaller than the wavelength, and a value for a range is a mean over photon energy.", "r²SCAN puts the filled d bands of Ag too high, so any transitions from them begin too low, in a true metal by some tenths of an eV.", "The remaining notes are on the crystal's structure and ground state.", "r²SCAN puts Cu's and Ag's filled d levels too high, so such a compound's gap is typically 1 to 2 eV too narrow, and can close."], "caution": "Some of these results are doubtful; see the notes after them.", "values": {"unscreened_plasma_energy_of_free_electrons_eV": null, "polarisation_of_plasmon_and_onset": "none, as they are those of the mean ε", "lowest_plasmon_eV": null, "interband_onset_eV": 1.64, "reflectance_percent": {"450 nm": 14, "550 nm": 15, "633 nm": 16, "650 nm": 16}, "permittivity_at_633_nm": {"ε1": 5.1, "ε2": 1.6}, "interband_ε2": {"0.5 eV": 0.04, "0.75 eV": 0.02, "1 eV": 0.01, "1.25 eV": 0.07, "1.5 eV": 0.67, "2 eV": 1.6, "3 eV": 1.8, "5 eV": 2.3}, "colour_CIELAB": {"L*": 46, "a*": 1, "b*": 2, "C*": 2}, "sunlight_absorbed_by_an_opaque_piece_percent": 86, "daylight_through_a_10_nm_film_percent": 80, "width_of_hyperbolic_range_eV": 0.0, "absorption_of_a_small_sphere_in_water_um2_per_um3": {"400 to 700 nm": 6.7, "700 to 1350 nm": 0.96}, "mean_interband_ε2_from_800_to_2500_nm": 0.13}, "structure": {"origin_choice": 2, "cell": {"a": 3.189, "b": 14.576, "c": 3.692}, "sites": [["Ag", "2a", 0.25, 0.25, 0.0314], ["Ag", "4e", 0.25, 0.589, 0.2608], ["F", "2b", 0.25, 0.75, 0.4839], ["F", "4e", 0.25, 0.0799, 0.2394]], "relaxed_in": "r²SCAN", "starting_structure": "a calculated one from the Alexandria database"}, "ground_state": {"method": "r²SCAN", "program": "dft", "energy_above_hull_meV_per_atom": 14, "magnetic_order": "none"}, "notes_on_the_results": {"notes": ["In this method it is a semimetal, whose few free carriers depend on how the Fermi level is smeared. Their plasma energy comes out about 0.7 eV (0.8 along a, 0.6 along b and 0.8 along c), which is too rough to count as a value, and the plasmon gets none either.", "Up to 8 eV, the mean ε₂ of the transitions between bands has a local peak of 2.3 at 5.0 eV. It first reaches 1 at 1.64 eV.", "The absorption of a small sphere of it in water has no strong, clear peak between 0.5 and 5 eV, but rises to 25 μm² per μm³ by 5 eV. The sphere's plasmon needs ε₁ near −3.5 and a small ε₂.", "From 0.3 eV, the lowest energy that is looked at, to 0.37 eV, ε₁ is negative for one polarisation and positive for another. But to count as hyperbolic it has to be larger in size than ε₂ in both, and no such range is 0.05 eV wide. Within that stretch it comes nearest at 0.30 eV, where ε is −1.2 + 1.9i along a, 1.3 + 1.1i along b and −2.4 + 2.4i along c.", "The remaining notes are on the crystal's structure and ground state.", "The crystal lies 14 meV per atom above another structure of this formula, one from our own calculations in space group P6_3/mmc."]}, "run_times": {"this_property": ["r²SCAN single point with independent-particle optics (12 atoms, 336 k-points, 84-point k-mesh for the optics, 133 bands, k·p interpolation between the k-points): 93 s on 4 vCPUs (Intel Xeon)."]}}